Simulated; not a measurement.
{"formula": "C28H20Cl6FeN4", "space_group": "P-1", "property": "band gap under pressure", "method": {"name": "r²SCAN+rVV10, from cells of slightly less and more volume with the shape and atoms relaxed, at 0 K", "program": "dft", "known_error": "In our tests of r²SCAN on nine mostly stiff crystals without moments, the gap's dE/d ln V was on average 1.0 eV from the measured one and its dE/dP 7 meV per GPa, though a soft crystal's error per GPa can be many times that."}, "notes": ["Its molecules, chains or layers are only weakly bound to one another, so the modulus, and any slope per GPa, is rough."], "caution": "Some of these results are doubtful; see the notes after them.", "values": {"gap_slope_with_pressure_meV_per_GPa": -24.7, "gap_slope_with_log_volume_eV": 0.3, "least_direct_gap_slope_with_log_volume_eV": 0.23, "hydrostatic_bulk_modulus_GPa": 12.3}, "structure": {"cell": {"a": 6.2, "b": 8.179, "c": 13.133, "alpha": 83.07, "beta": 85.06, "gamma": 89.95}, "sites": [["N", "2i", 0.0706, 0.6213, 0.8436], ["N", "2i", 0.1464, 0.4919, 0.6997], ["H", "2i", 0.0258, 0.9315, 0.2125], ["H", "2i", 0.1776, 0.7009, 0.4423], ["H", "2i", 0.2052, 0.3738, 0.5718], ["H", "2i", 0.2492, 0.2464, 0.8775], ["H", "2i", 0.3242, 0.7461, 0.719], ["H", "2i", 0.3446, 0.8257, 0.9184], ["H", "2i", 0.3988, 0.3341, 0.0136], ["H", "2i", 0.3951, 0.9761, 0.0881], ["H", "2i", 0.4641, 0.611, 0.3129], ["H", "2i", 0.4535, 0.5273, 0.8489], ["Fe", "1a", 0, 0, 0], ["C", "2i", 0.0055, 0.4616, 0.229], ["C", "2i", 0.0199, 0.7525, 0.9956], ["C", "2i", 0.0596, 0.8826, 0.1401], ["C", "2i", 0.0683, 0.3353, 0.082], ["C", "2i", 0.0799, 0.4094, 0.6279], ["C", "2i", 0.0867, 0.2104, 0.9084], ["C", "2i", 0.1372, 0.6328, 0.3807], ["C", "2i", 0.2294, 0.4986, 0.2309], ["C", "2i", 0.231, 0.8263, 0.9853], ["C", "2i", 0.2557, 0.9054, 0.0743], ["C", "2i", 0.293, 0.3711, 0.0764], ["C", "2i", 0.2931, 0.5852, 0.3098], ["C", "2i", 0.3549, 0.8491, 0.6588], ["C", "2i", 0.3738, 0.4494, 0.1514], ["Cl", "2i", 0.1024, 0.9092, 0.613], ["Cl", "2i", 0.4674, 0.2165, 0.4407], ["Cl", "2i", 0.475, 0.0128, 0.7122]], "relaxed_in": "r²SCAN+rVV10", "starting_structure": "a measured one from the Crystallography Open Database"}, "ground_state": {"method": "r²SCAN+rVV10", "program": "dft", "energy_above_hull_meV_per_atom": 345, "band_gap_eV": 1.94, "magnetic_order": "none"}, "notes_on_the_results": {"notes": ["With 2% less and more volume (steps of 0.02 in ln V), and the shape and atoms relaxed, the pressure changes by +0.27 and −0.22 GPa, which is a bulk modulus of 12.3 GPa. Each 1% of volume changes a by 0.33%, b by 0.25% and c by 0.40%, and the angles too.", "The r²SCAN+rVV10 gap changes by −6 meV when squeezed and by +6 meV when stretched, so dE/d ln V is 0.30 eV and dE/dP is −24.7 meV per GPa.", "The least direct gap changes by −4 meV when squeezed and by +5 meV when stretched, so its dE/d ln V is 0.23 eV and its dE/dP is −18.3 meV per GPa.", "A slope of under 1 eV in the volume is within the method's error, so even its sign is unsure.", "The remaining notes are on the crystal's structure and ground state.", "In our tests on crystals of molecules, so narrow a gap in r²SCAN+rVV10 was typically 40 to 50% narrower than HSE06's."]}, "run_times": {"this_property": ["r²SCAN+rVV10 relaxation in a fixed cell, 9 runs (59 atoms, 60 k-points): from 37 s (1 step) to 6.2 min (10 steps) on 16 vCPUs (Intel Xeon), summing to 22 min.", "r²SCAN+rVV10 single point with band energies, 3 runs (59 atoms, 18 k-points): from 22 s (bands at 39 k-points) to 29 s (bands at 37 k-points) on 16 vCPUs (Intel Xeon), summing to 76 s.", "Together these used 6.3 vCPU-hours."]}}